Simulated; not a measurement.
{"formula": "FeNi2", "space_group": "Cm", "property": "relaxed structure and formation energy", "method": {"name": "r²SCAN", "program": "dft", "known_error": "On magnetic metals in our tests, it missed measured formation enthalpies by 0.08 eV per atom and volumes by 2% on average. Its competing phases and elements may have used any of our builds. Put on one zero, their energies agreed within 0.13 meV per atom in nine of ten, but about one magnetic run in fifty ended in another state."}, "notes": ["A learned potential took the relaxation's first steps, and DFT finished it. No distortion of lower symmetry was looked for, except any that an order of spins or orbitals brings, so the crystal may be unstable against one.", "The hull is built from a list of measured and predicted phases of these elements, in the same method. Most of those were relaxed by a learned potential and then loosely by DFT, which in a few left the potential's cell as it was.", "In our tests the cohesive energies of 22 transition metals missed by 0.4 eV per atom on average, and a compound carries its elements' errors in proportion.", "The states at the Fermi level are averaged over about 0.1 eV.", "A label such as Fe1 counts that element's sites, in the structure's order.", "The formation energy is relative to ferromagnetic bcc Fe and ferromagnetic fcc Ni.", "r²SCAN puts the magnetic metals Cr, Fe and Co too low in energy beside many of their compounds, so one that has been made can seem unstable, most of all where that element is among its competing phases. In our tests, the formation energies of CoSb, Co₂P, Zr₂Co, HfCo₂, FeGe, FeSi and Cr₃Si lay about 0.1 to 0.2 eV per atom above measured ones, but those of Pt's alloys with Cr or Fe (CrPt₃, FePt, FePt₃ and Fe₃Pt) lay about as far below.", "r²SCAN can give a metal moments that are too large, or that the real one lacks, and can choose the wrong order."], "structure": {"cell": {"a": 9.204, "b": 2.528, "c": 5.884, "beta": 105.88}, "sites": [["Fe", "2a", 0, 0, 0], ["Fe", "2a", 0.3295, 0, 0.6635], ["Ni", "2a", 0.0487, 0, 0.6022], ["Ni", "2a", 0.3825, 0, 0.2698], ["Ni", "2a", 0.6633, 0, 0.332], ["Ni", "2a", 0.7191, 0, 0.9377]], "relaxed_in": "r²SCAN", "before_relaxation": {"source": "a calculated one from the Alexandria database", "space_group": "Cm", "cell": {"a": 9.309, "b": 2.501, "c": 5.961, "beta": 105.32}, "sites": [["Fe", "2a", 0, 0, 0], ["Fe", "2a", 0.3296, 0, 0.6626], ["Ni", "2a", 0.0511, 0, 0.6077], ["Ni", "2a", 0.3855, 0, 0.2733], ["Ni", "2a", 0.6643, 0, 0.3325], ["Ni", "2a", 0.7212, 0, 0.9415]]}}, "values": {"formation_energy_eV_per_atom": -0.03, "energy_above_hull_meV_per_atom": 92, "cohesive_energy_eV_per_atom": 4.69, "band_gap_eV": 0.0, "states_at_fermi_level_per_eV_per_atom": 0.79, "unenhanced_sommerfeld_coefficient_mJ_per_K2_per_mol_of_atoms": 1.87, "density_g_per_cm3": 8.74, "volume_Å3_per_atom": 10.97, "magnetic_order": "ferromagnetic", "kind_of_order_is_decided_in_this_method": true, "net_moment_μB_per_formula_unit": 4.3, "dimensions_of_bonding": 3, "is_polar": true, "nearest_neighbours_Å": {"Fe–Ni": 2.46, "Ni–Ni": 2.46}, "neighbours": {"Fe1": "8 Ni at 2.46 to 2.51 Å and 4 Fe (2 at 2.51 and 2 at 2.53 Å) [anticuboctahedron]", "Fe2": "8 Ni at 2.47 to 2.51 Å and 4 Fe (2 at 2.51 and 2 at 2.53 Å) [anticuboctahedron]", "Ni1": "8 Ni (4 at 2.48, 2 at 2.50 and 2 at 2.53 Å) and 4 Fe (2 at 2.49, 1 at 2.50 and 1 at 2.51 Å) [anticuboctahedron]", "Ni2": "9 Ni at 2.46 to 2.53 Å and 3 Fe (1 at 2.49 and 2 at 2.50 Å) [anticuboctahedron]", "Ni3": "4 Fe (2 at 2.46 and 2 at 2.47 Å) and 8 Ni at 2.48 to 2.53 Å [anticuboctahedron]", "Ni4": "7 Ni at 2.46 to 2.53 Å and 5 Fe (2 at 2.48, 2 at 2.49 and 1 at 2.51 Å) [anticuboctahedron]"}, "lowest_mixture_of_other_formulas": [{"formula": "FeNi3", "space_group": "Pm-3m", "share_of_atoms": 0.667, "formation_energy_eV_per_atom": -0.13, "structure_is_from": "the Materials Project"}, {"formula": "FeNi", "space_group": "P4/mmm", "share_of_atoms": 0.333, "formation_energy_eV_per_atom": -0.105, "structure_is_from": "the Materials Project"}], "energy_above_that_mixture_meV_per_atom": 92}, "measured": ["Measured on FeNi2 (awaruite, Pm-3m): density 8.1 g/cm³ (natural mineral, specific gravity, minor Co, S and SiO2).", "Measured on FeNi2 (alloy, Fm-3m): saturation moment per atom 1.444 μB (2 K, SQUID)."], "notes_on_the_results": {"notes": ["Another structure of this formula, one from Alexandria in space group I4_1/amd, lies 76 meV per atom below the crystal. That structure has a formation energy of −0.106 eV per atom and 10.9 Å³ per atom, and is listed with 12 atoms in its primitive cell. On its own mesh of k-points, that structure's gap is zero in r²SCAN."]}, "run_times": {"relaxation_and_ground_state": ["The learned potential PET-OMat, first guess at the structure, which DFT may not use (6 atoms): 7 s on 4 vCPUs (AMD EPYC).", "r²SCAN single point, 5 runs (6 atoms): from 24 s (768 k-points, light settings) to 2.5 min (768 k-points, spin-polarised, light settings) on 4 vCPUs (Intel Xeon), summing to 5.3 min.", "r²SCAN single point, 15 runs (spin-polarised): from 9 s (6 atoms, 864 k-points, light settings) to 90 s (24 atoms, 192 k-points, light settings) on 16 vCPUs, summing to 9.8 min.", "r²SCAN relaxation, 4 runs (spin-polarised): from 23 s (6 atoms, 648 k-points, 6 steps) to 71 s (6 atoms, 1,536 k-points, 5 steps) on 16 vCPUs (Intel Xeon), summing to 2.8 min.", "r²SCAN single point with band energies, 2 runs (6 atoms, 1,536 k-points, spin-polarised): 44 s (bands at 437 k-points) and 75 s (bands at 436 k-points) on 16 vCPUs (Intel Xeon).", "Together these used 4.3 vCPU-hours."]}}